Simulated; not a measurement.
{"formula": "EuAu2GeSi", "space_group": "I4mm", "property": "band gap", "method": {"name": "HSE06, without phonons or spin–orbit coupling", "program": "dft", "known_error": "In our tests HSE06 closed several narrow gaps, of up to 0.3 eV, and an optical one of 0.75 eV. A zero can also be false where the real crystal has a lower symmetry."}, "notes": ["The remaining notes are on the crystal's structure and ground state.", "r²SCAN puts Eu's filled 4f levels too high, which narrows the gap of a compound of divalent Eu or closes it, and its volume can be 5% too small.", "r²SCAN can choose the wrong magnetic order in a metal."], "values": {"band_gap_eV": 0.0}, "structure": {"cell": {"a": 4.408, "c": 10.279}, "sites": [["Eu", "2a", 0, 0, 0], ["Au", "4b", 0, 0.5, 0.2446], ["Ge", "2a", 0, 0, 0.3909], ["Si", "2a", 0, 0, 0.6236]], "relaxed_in": "r²SCAN", "starting_structure": "a calculated one from the Open Quantum Materials Database"}, "ground_state": {"method": "r²SCAN", "program": "dft", "energy_above_hull_meV_per_atom": 0, "band_gap_eV": 0.0, "band_gap_with_spin_orbit_eV": 0.0, "magnetic_order": "antiferromagnetic"}, "notes_on_the_results": {"notes": ["The remaining notes are on the crystal's structure and ground state.", "Spin–orbit coupling takes the ground state's density of states at the Fermi level from 0.47 to 0.60 per eV per atom."]}, "run_times": {"this_property": ["HSE06 single point with band energies, 2 runs (10 atoms, 100 k-points, bands at 10 k-points, spin-polarised): 99 s to 2.1 min each on 16 vCPUs (Intel Xeon).", "PBEsol+U single point, 2 runs (10 atoms, 16 k-points, spin-polarised): 10 to 11 s each on 4 vCPUs (Intel Xeon).", "PBEsol+U search for the lowest filling of the orbitals (10 atoms, 16 k-points, spin-polarised, light settings): 44 s on 4 vCPUs (Intel Xeon).", "Together these used 64 vCPU-minutes."]}}